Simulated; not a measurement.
{"formula": "Ag2Co2F7", "space_group": "I4_1/amd", "property": "altermagnetism and spin splitting", "method": {"name": "r²SCAN+U (U = 2.3 eV on Co)", "program": "The DFT code and BoltzTraP2 26.3.1", "known_error": "Its classing of a given order agreed with a second analysis for all 137 antiferromagnets in our tests, and r²SCAN overstated the largest splitting by 40% in the one metal that we set against photoemission (Yang et al., arXiv:2405.12575)."}, "notes": ["In the calculated order, spins are opposed in all of the Co–Co pairs at 3.68 Å and in none at 3.71 Å. The real crystal's pattern can be another.", "The remaining notes are on the crystal's structure and ground state.", "r²SCAN+U can choose the wrong magnetic order, or give one to a crystal that really has none.", "With a U, an order of the d orbitals can distort a crystal far more than it really does."], "caution": "The crystal's structure or ground state is in some doubt; see the notes after the results.", "structure": {"origin_choice": 2, "cell": {"a": 7.412, "c": 10.355}, "sites": [["Ag", "8c", 0, 0, 0], ["Co", "8d", 0, 0, 0.5], ["F", "4a", 0, 0.75, 0.125], ["F", "8e", 0, 0.25, 0.1795], ["F", "16g", 0.3009, 0.5509, 0.875]], "relaxed_in": "r²SCAN+U (U = 2.3 eV on Co)", "starting_structure": "a guess, made by putting other elements into another crystal's structure, and relaxing or resizing it with learned potentials"}, "values": {"is_altermagnet": true, "largest_spin_moment_within_a_sphere_μB": 2.8, "wave_type": "d", "mean_splitting_in_the_top_1_eV_of_filled_states_eV": 0.025, "mean_splitting_in_the_bottom_1_eV_of_empty_states_eV": 0.031, "largest_splitting_in_those_filled_states_eV": 0.218, "largest_spin_polarisation_of_a_current_percent": 27, "is_clearly_below_other_sorts_of_order": true, "best_other_order_less_best_altermagnet_meV_per_magnetic_atom": 6.4}, "ground_state": {"method": "r²SCAN+U", "program": "dft", "energy_above_hull_meV_per_atom": 0, "magnetic_order": "antiferromagnetic"}, "notes_on_the_results": {"notes": ["It is an altermagnet, of d-wave type. No translation or inversion takes one spin's atoms to the other's, but a fourfold screw rotation does. So the two spins' bands are split, with a sign that changes across two surfaces through Γ. Of the orders that were searched, the best that isn't an altermagnet lies 8 meV per Co higher. An order that alternates from cell to cell is no altermagnet. For each of the 3 distinct ways to double the cell, the one that is most like this order was also run, with no atom moved from this order's own relaxed structure. The lowest of those, which alternates across the (101) planes, lies 6.4 meV per Co higher. The energy that is given for the best other order counts the lowest of the doubled cells too.", "The splittings leave out spin–orbit coupling, and are between each band and the same band of the other spin at its k-point. A mean splitting is over a mesh of 251 k-points that is skewed to keep off the planes where symmetry allows no splitting. The largest splitting found in the top 1 eV of the filled states is 0.22 eV, between −0.55 and −0.33 eV from the Fermi level, at a point near k = (0.67, 0, 0). Bands are paired in order of energy, which understates a splitting where they cross. By BoltzTraP2, at 300 K and with one relaxation time for both spins, a current is polarised by up to 27%, one way along [0 1 0] and the other way along [1 0 0]. Here k is in the reciprocal axes of the conventional cell.", "Its class and wave type belong to the distorted crystal, and can be others in space group Fd-3m, with which the relaxation began.", "The remaining notes are on the crystal's structure and ground state.", "The crystal's relaxation began in space group Fd-3m with 22 atoms in the primitive cell, and didn't keep that symmetry.", "The ground state's Fermi level lies about 0.3 eV below a gap of about 2.2 eV, with 2 holes between them for every 22 atoms.", "The crystal comes out as a metal with its U, which suits insulators: a U favours moments, and an order of charges or orbitals that would open a gap can be missed."]}, "run_times": {"this_property": ["r²SCAN+U single point with band energies (22 atoms, 7×7×7 k-mesh, bands at 125 k-points, spin-polarised): 44 s on 16 vCPUs (AMD EPYC).", "BoltzTraP2, band interpolation and Boltzmann transport for one spin (22 atoms, 6 bands, 125 irreducible k-points): 2 s on 16 vCPUs (AMD EPYC).", "r²SCAN+U single point, 4 runs (spin-polarised): from 18 s (22 atoms, 128 k-points) to 76 s (44 atoms, 64 k-points) on 16 vCPUs (AMD EPYC), summing to 2.8 min.", "Together these used 58 vCPU-minutes."]}}